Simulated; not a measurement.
{"formula": "TaFe5Pt6", "space_group": "Cmmm", "property": "magnetic ground state among collinear orders", "method": {"name": "r²SCAN", "program": "dft", "known_error": "On metals of V to Ni other than oxides and halides in our tests, it told rightly whether a magnet has a net moment or is an antiferromagnet in 82 of 96, made strong magnets' net moments 14% too large on average, and gave moments to 13 of 22 that have no magnetic order. Its competing phases and elements may have used any of our builds. Put on one zero, their energies agreed within 0.13 meV per atom in nine of ten, but about one magnetic run in fifty ended in another state."}, "notes": ["The moments are spins alone, and a site's is that within a sphere whose radius is about 0.4 of its atom's shortest bond.", "A label such as Fe1 counts that element's sites, in the structure's order.", "The values with spin–orbit coupling rest on a further run, with no atom moved and the spins started along c. All the others leave it out.", "Moments that are too large can reverse the polarisation's sign, as they do in iron.", "r²SCAN puts the magnetic metals Cr, Fe and Co too low in energy beside many of their compounds, so one that has been made can seem unstable, most of all where that element is among its competing phases.", "In our tests r²SCAN made most magnetic metals' net moments too large, a few by over half. A weak moment can be several times too large, and even a large one may not be real."], "caution": "Some of these results are doubtful; see the notes after them.", "structure": {"cell": {"a": 3.861, "b": 11.613, "c": 7.625}, "sites": [["Ta", "2a", 0, 0, 0], ["Fe", "2d", 0, 0, 0.5], ["Fe", "4i", 0, 0.3278, 0], ["Fe", "4j", 0, 0.3361, 0.5], ["Pt", "4l", 0, 0.5, 0.2492], ["Pt", "8n", 0, 0.1674, 0.2535]], "relaxed_in": "r²SCAN", "starting_structure": "a calculated one from the Alexandria database"}, "values": {"magnetic_order": "ferromagnetic", "kind_of_order_is_decided_in_this_method": true, "net_moment_μB_per_formula_unit": 16.25, "magnetisation_T": 1.11, "site_moments_μB": {"Ta": -0.4, "Fe1": 3.26, "Fe2": 3.08, "Fe3": 3.25, "Pt1": 0.23, "Pt2": 0.29}, "spin_polarisation_at_fermi_level_percent": -38, "with_spin_orbit": {"sizes_of_spin_moments_μB": {"Ta": 0.38, "Fe": {"from": 3.08, "to": 3.26}, "Pt": 0.26}, "net_spin_moment_μB_per_formula_unit": 16.27}, "without_it_on_the_same_k_points": {"sizes_of_spin_moments_μB": {"Ta": 0.4, "Fe": {"from": 3.08, "to": 3.27}, "Pt": 0.27}, "net_spin_moment_μB_per_formula_unit": 16.29}, "list_of_orders": [{"order": "parallel spins", "energy_meV_per_magnetic_atom": 0}, {"order": "spins opposed in none of the Fe2–Fe2 pairs at 2.65 Å, none of the Fe3–Fe3 pairs at 2.78 Å and half of the Fe2–Fe3 pairs at 3.81 Å", "energy_meV_per_magnetic_atom": 33}, {"order": "spins opposed in none of the Fe2–Fe2 pairs at 2.65 Å, none of the Fe3–Fe3 pairs at 2.78 Å and all of the Fe2–Fe3 pairs at 3.81 Å", "energy_meV_per_magnetic_atom": 65}, {"order": "spins opposed in all of the Fe2–Fe2 pairs at 2.65 Å, none of the Fe3–Fe3 pairs at 2.78 Å and half of the Fe2–Fe3 pairs at 3.81 Å", "energy_meV_per_magnetic_atom": 111}]}, "ground_state": {"method": "r²SCAN", "program": "dft", "energy_above_hull_meV_per_atom": 10}, "notes_on_the_results": {"notes": ["By their coarse meshes of k-points, the list's energies can be several meV off.", "The polarisation is averaged over about 0.1 eV, and is negative since it favours the minority spin.", "The opposed moments on Ta are too small to count in the order's name, and over 0.5 μB they would make it ferrimagnetic.", "This is the lowest state found from 28 collinear starts. The list's distances and energies, per Fe, are from rougher runs with fewer k-points, on the structure relaxed from parallel spins. With the two compared states relaxed and with the full k-points, the best other state lies 31 meV per Fe higher. The list leaves out further states, from +96 up."]}}